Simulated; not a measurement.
{"formula": "Rb2Ni2PoO6", "space_group": "C2/m", "property": "Bader charges", "method": {"name": "r²SCAN+U (U = 2.4 eV on Ni), with Bader's analysis of the density", "program": "our DFT code", "known_error": "In our tests on over 100 crystals, our DFT code's and VASP's mean charges of an element differed by 0.01 e in the median, and by about 0.3 e at most, in perchlorates, where our DFT code's match a calculation with all the electrons."}, "notes": ["A Bader charge is not an oxidation state: in a salt it's usually smaller, and in an alloy it also counts how the atoms share the space.", "Our own script averages the atoms' charges, and gives any maximum of the density on a bond between two like atoms of a non-metal or metalloid to those atoms.", "The values leave out spin–orbit coupling.", "The remaining notes are on the crystal's structure and ground state.", "Nearly all the compounds of Po from which the hull is built are copies of like elements' compounds, so a missing competing phase is likelier than usual.", "In our tests on oxides of divalent Mn or Ni, the gap in r²SCAN with a U was mostly too narrow, by up to 1.8 eV.", "r²SCAN+U can choose the wrong magnetic order, or give one to a crystal that really has none."], "values": {"mean_charges_e": {"Rb": 0.86, "Ni": 1.31, "Po": 2.87, "O": -1.2}, "mean_basin_volumes_Å3": {"Rb": 22.9, "Ni": 9.4, "Po": 12.2, "O": 14.3}}, "structure": {"cell": {"a": 5.43, "b": 9.412, "c": 6.858, "beta": 108.22}, "sites": [["Rb", "4g", 0, 0.1707, 0], ["Ni", "4h", 0, 0.3337, 0.5], ["Po", "2c", 0, 0, 0.5], ["O", "4i", 0.2634, 0, 0.3375], ["O", "8j", 0.2259, 0.1638, 0.6649]], "relaxed_in": "r²SCAN+U (U = 2.4 eV on Ni)", "starting_structure": "a guess, made by putting other elements into another crystal's structure, with its cell estimated from like compounds, by learned potentials and a fit to DFT's volumes"}, "ground_state": {"method": "r²SCAN+U", "program": "our DFT code", "energy_above_hull_meV_per_atom": 5, "magnetic_order": "antiferromagnetic"}, "notes_on_the_results": {"notes": ["The basins leave out 2% of the cell, where the density is under 0.001 electrons per bohr³."]}, "run_times": {"this_property": ["Our DFT code, r²SCAN+U single point with Bader charges (22 atoms, 147 k-points, spin-polarised): 54 s on 16 vCPUs (Intel Xeon)."]}}